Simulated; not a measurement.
{"formula": "MnInGaS4", "space_group": "R3m", "property": "lattice thermal conductivity", "of": {"temperature_K": 600}, "method": {"name": "the phonons' Boltzmann equation with three-phonon, four-phonon and isotope scattering but none by electrons or spins, and wave-like tunnelling between branches, on forces from r²SCAN+rVV10", "program": "The DFT code, phono3py 4.13 and FourPhonon 1.3, with our own scripts for the force constants", "known_error": "In our test on six metals, against the lattice's part in published calculations that have the electrons' scattering, three came within 15% and three were about 2 to 4 times too high, and four carbides and nitrides that we checked for their high values were 4 to 9 times too high."}, "notes": ["The crystal is taken as perfectly ordered, and any mixing of its elements on one kind of site, as in a solid solution, would usually lower the conductivity, and greatly if their masses differ widely.", "The conductivity is a mean over directions, for the perfect lattice as it is at 0 K, whether or not that survives to this temperature.", "The force constants were fitted to the forces in 86 randomly displaced supercells, without the long-range forces of Born charges, which need a gap.", "Across weak bonds the value is the least sure: in three layered crystals, other random supercells moved it by 11 to 24%, and the ratio of the best direction to the worst by up to 37%.", "The strongest bonds set the cubic forces' share, which says little of a loosely held atom.", "The carriers' medians are weighted by the heat that each mode carries, and that of the free path needn't be the product of the other two. These medians follow whichever modes still carry the heat, so more scattering can raise them.", "The carriers' speed along a direction is only its part that way, and the figures that name no direction are of the mean.", "Branches are counted from the lowest at each wavevector.", "The phonons' mesh has 1,521 wavevectors, and a listed mode's share of the heat is that of all its equivalent wavevectors together. The modes nearest Γ also stand for the longer waves that the mesh misses, so their shares, and those of the lowest frequencies, depend on the mesh. The four-phonon rates are sampled at random, so the lifetime and share of a mode that is scattered mostly that way can be far off.", "Tunnelling between branches is in the conductivity, and is left out of the shares of the heat and of the medians.", "An element's sites are numbered in the order in which the structure lists them.", "The heat capacity and the diffusivity too are the vibrations' alone.", "The supercells' electrons are smeared by 0.2 eV, which weakens any anomaly that comes from the Fermi surface.", "Wavevectors q are in the reciprocal axes of the conventional cell.", "The remaining notes are on the crystal's structure and ground state.", "A non-collinear magnetic order, of which none was calculated, may be lower.", "r²SCAN+rVV10 can give a metal moments that are too large, or that the real one lacks, and can choose the wrong order."], "caution": "Some of these results are doubtful; see the notes after them.", "structure": {"cell": {"a": 3.801, "c": 36.214}, "sites": [["Mn", "3a", 0, 0, 0], ["In", "3a", 0, 0, 0.228], ["Ga", "3a", 0, 0, 0.4564], ["S", "3a", 0, 0, 0.1001], ["S", "3a", 0, 0, 0.3543], ["S", "3a", 0, 0, 0.5191], ["S", "3a", 0, 0, 0.9311]], "relaxed_in": "r²SCAN+rVV10", "starting_structure": "a calculated one from the Open Quantum Materials Database"}, "values": {"conductivity_W_per_m_K": 2.1, "conductivity_by_axis_W_per_m_K": {"a": 2.8, "b": 2.8, "c": 0.76}, "isotopically_pure_conductivity_W_per_m_K": 2.2, "conductivity_in_100_nm_grains_W_per_m_K": 1.7, "conductivity_by_axis_within_one_100_nm_grain_W_per_m_K": {"a": 2.3, "b": 2.3, "c": 0.51}, "frequency_below_which_heat_is_carried_in_100_nm_grains_cm-1": {"50%": 62, "90%": 120}, "percent_of_heat_by_the_lowest_three_branches_in_100_nm_grains": 50, "lattice_thermal_diffusivity_mm2_per_s": 1.1, "isochoric_heat_capacity_MJ_per_m3_K": 1.87, "heat_carriers": {"median_free_path_nm": 15, "median_speed_km_per_s": 2.1, "median_lifetime_ps": 6.6, "percent_of_heat_capacity_that_carries_half_the_heat": 1.6}, "heat_carriers_along_the_best_direction": {"median_speed_km_per_s": 1.7, "median_lifetime_ps": 5.4, "percent_of_heat_capacity_that_carries_half_the_heat": 1.2}, "heat_carriers_along_the_worst_direction": {"median_speed_km_per_s": 1.5, "median_lifetime_ps": 25, "percent_of_heat_capacity_that_carries_half_the_heat": 0.08}, "frequency_below_which_heat_is_carried_cm-1": {"50%": 51, "90%": 111}, "percent_of_heat_by_frequency_cm-1": {"0 to 20": 14, "20 to 40": 25, "40 to 60": 19, "60 to 80": 17, "80 to 100": 9, "100 to 120": 8, "120 to 140": 3, "140 to 160": 1, "over 160": 4}, "percent_of_heat_by_branch": {"1": 13, "2": 26, "3": 19, "4": 7, "5": 8, "6": 9, "7 to 21": 19}, "modes_that_carry_the_most_heat": [{"branch": 3, "at": "q = (1/13, 0, 0)", "equivalent_wavevectors": 6, "frequency_cm-1": 37, "speed_km_per_s": 4.5, "lifetime_ps": 14, "percent_of_heat": 3.5}, {"branch": 3, "at": "q = (1/13, 0, 1/3)", "equivalent_wavevectors": 6, "frequency_cm-1": 38, "speed_km_per_s": 4.5, "lifetime_ps": 13, "percent_of_heat": 2.7}, {"branch": 1, "at": "q = (1/13, 0, 0)", "equivalent_wavevectors": 6, "frequency_cm-1": 16, "speed_km_per_s": 2.1, "lifetime_ps": 47, "percent_of_heat": 2.6}, {"branch": 2, "at": "q = (1/13, 0, 0)", "equivalent_wavevectors": 6, "frequency_cm-1": 19, "speed_km_per_s": 2.4, "lifetime_ps": 37, "percent_of_heat": 2.6}, {"branch": 3, "at": "q = (0, 1/13, 1/3)", "equivalent_wavevectors": 6, "frequency_cm-1": 39, "speed_km_per_s": 4.4, "lifetime_ps": 12, "percent_of_heat": 2.4}, {"branch": 2, "at": "q = (1/13, 0, 1/3)", "equivalent_wavevectors": 6, "frequency_cm-1": 21, "speed_km_per_s": 2.4, "lifetime_ps": 35, "percent_of_heat": 2.1}, {"branch": 2, "at": "q = (0, 1/13, 1/3)", "equivalent_wavevectors": 6, "frequency_cm-1": 20, "speed_km_per_s": 2.3, "lifetime_ps": 32, "percent_of_heat": 1.8}, {"branch": 3, "at": "q = (1/13, 0, 2/3)", "equivalent_wavevectors": 6, "frequency_cm-1": 41, "speed_km_per_s": 4.0, "lifetime_ps": 9.5, "percent_of_heat": 1.2}], "heat_capacity_weighted_anharmonic_linewidth_percent_of_frequency": 5.6, "cubic_forces_at_classical_thermal_displacements_percent_of_harmonic": 30, "four_phonon_percent_of_heat_carrying_phonons_scattering": 20, "tunnelling_percent_of_conductivity": 7}, "ground_state": {"method": "r²SCAN+rVV10", "program": "dft", "energy_above_hull_meV_per_atom": 89, "magnetic_order": "antiferromagnetic"}, "notes_on_the_results": {"notes": ["The forces are those of the antiferromagnetic state that was calculated, at 0 K. Its spins then have less symmetry than the crystal, so the fit averages the force constants over their domains, and misses the harmonic forces by 2.6%. Heat that the spins carry is left out, and so is their scattering of phonons. That scattering would lower the lattice's part, above all where the spins are disordered.", "In r²SCAN+rVV10 the crystal has no gap, or one of under 0.1 eV. Heat that electrons carry, which is most of a good metal's, is left out, and so is their scattering of phonons. In our test, InAs, InSb and black phosphorus, whose calculated gaps are under 0.1 eV, came within 13% of their measured conductivities. Cu, TiC and θ-TaN came within 15% of the lattice's part in published calculations that have that scattering, but W was 4 times as high. Al was about 2 to 3.5 times as high as published even without it. TiN, HfN, TaC and NbC, which were checked for their high values, were 4 to 9 times as high as published lattice parts.", "The conductivity would be 29% higher without four-phonon scattering, and 3% lower in the relaxation-time approximation.", "Our own correction for the longest sound waves, which phono3py's mesh samples poorly, gives 8% of the conductivity.", "The grains' walls are taken to scatter every phonon. The conductivity in grains includes 0.15 W/(m K) of tunnelling, which was calculated again with the walls' scattering added to the modes' widths. The values by axis within one grain include tunnelling.", "Tunnelling isn't calculated again for the mean values without four-phonon scattering and with one isotope of each element, but is held at 0.15 W/(m K).", "By the fitted force constants, the lowest optical mode at Γ is 46 cm⁻¹, moving the atoms mostly perpendicular to c, with 41% of its kinetic energy on Mn, 32% on S (23% on S2) and 26% on In; and the lowest mode of the waves that double the cell, at q = (0, 0, 3/2), is 22 cm⁻¹, moving the atoms mostly perpendicular to c, with 48% of its kinetic energy on In, 33% on S (12% on S3 and 12% on S4) and 16% on Ga. Under 40 cm⁻¹ the fit can be off by tens of cm⁻¹, and can hide a weak instability. A mode can be low because its atoms are heavy, so these shares needn't show which atom is held most loosely.", "At 600 K its phonons are strongly damped. Heat then also shifts their frequencies, which is left out, and can change the value by a third or more.", "The fitted force constants give no imaginary phonon.", "Its harmonic spectrum, by frozen waves, leaves it unsettled whether any mode is imaginary.", "The remaining notes are on the crystal's structure and ground state.", "In its magnetic order, a distortion strains the crystal by up to 0.3% and shifts atoms by up to 0.02 Å, which is averaged out in the structure that is given.", "The ground state's bands, in r²SCAN+rVV10, touch or overlap only slightly, and that functional can close a real gap."]}, "run_times": {"this_property": ["Drawing of randomly displaced supercells: 2 s on 4 vCPUs (AMD EPYC).", "r²SCAN+rVV10 single point, 90 runs (spin-polarised): from 26 s (42 atoms, 24 k-points) to 5.5 min (70 atoms, 36 k-points) on 16 vCPUs, summing to 2.2 h.", "phono3py and FourPhonon, phonon Boltzmann transport with three-phonon scattering and randomly sampled four-phonon processes, after a fit of force constants to given forces (7 atoms, 1,521 three-phonon q-points): 3.5 min on 16 vCPUs (Intel Xeon).", "Together these used 36 vCPU-hours."]}}